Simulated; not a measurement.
{"property": "capture of carriers at a defect's level", "host": "germanium", "formula": "Ge", "space_group": "Fd-3m", "defect": "Sn on a site of Ge next to an interstitial H", "symbol": "Sn_Ge–H_i", "level": "(+1/0)", "method": "Every value is calculated by DFT, and not measured, in our plane-wave PAW DFT code. Each is under its method's name: the screened hybrid HSE06; DD-r²SCAN, which is r²SCAN with a share of 1/ε∞ = 0.065 of unscreened exact exchange; the middle-range hybrid HISS; or plain r²SCAN, whose gap is too narrow. The cell has 216 sites, on the measured lattice (at 298 K, doi:10.1107/S0021889875010965), with a shifted 2×2×2 k-mesh and smooth cutoffs centred on 480 eV (HSE06 and HISS) and 510 eV (DD-r²SCAN and r²SCAN). The defect's runs and the band edges take large frozen cores for Ge. Each charge's start came from a search of many sites, shapes and spins in r²SCAN and HSE06, on an earlier build. HSE06 relaxed those starts. To find two states that a downhill path joins, one charge's structure is then given the other charge and relaxed. Each method relaxed both states at those spins, and followed each along the line through the minima, with closed shells kept unpolarised. Lower electronic states were searched for at both minima's structures, and not at the other points. The points take a looser SCF tolerance than the default, which moved a test's energy by under 0.2 meV. Where the carrier leaves its orbital on the defect, the difference of the two curves is extended as a straight line. Levels have Kumagai and Oba's correction (Phys. Rev. B 89, 195205), and count from that method's own band edges. Cross-sections follow Alkauskas, Yan and Van de Walle (Phys. Rev. B 90, 075202), on each method's anharmonic curves. All take HSE06's electron–phonon coupling with the bands within 26 meV of the edge, uncorrected for the cell's charge, and a point charge's Sommerfeld factor at HSE06's harmonic mean mass. That analysis is by our own code. There is no spin–orbit coupling, dispersion term, vibrational entropy or narrowing of the gap by vibrations.", "lab_check": {"result": "This kind missed most of the marks that were set before it was compared with measurements. Only its levels passed. The figures are HSE06's, mostly for Si, Ge and GaN, and no gate oxide or silicon nitride was checked.", "levels": "Passed in HSE06 and DD-r²SCAN, and missed in the other two. 55 of 57 were found, and missed by 0.13 eV on average (10% of the gap), and by up to 0.67. DD-r²SCAN's missed by 0.13, HISS's by 0.18 and r²SCAN's by 0.28. Differences within a host missed by 0.14 eV, which is 90% of their mean size, though those over 0.2 eV had the right sign in 93% of pairs. The only three in oxides (Ga₂O₃ and ZnO) were all about 0.4 eV too shallow (34 to 71% of their depth). HSE06's gaps of GaN and AlN are 8% too narrow, and the other hybrids' 5 to 16% too wide. Oxides' gaps may be further off.", "relaxation_energies": "Missed. 20 were too large by 0.17 eV on average (53% of the measured mean), as an offset and not a factor, and the other hybrids' were larger still. In GaN about 0.07 eV of that comes from how the measured ones are defined. Changes within a host were good to 28%, and those over 0.1 eV had the right sign in 96% of pairs. Ten phonon energies were 37% too low, largely as they leave out the ions beyond the cell.", "light": "Missed. All 16 energies were too low, by 0.45 eV on average (17%; DD-r²SCAN's missed by 12% and HISS's by 11%) and by up to 1.3 in ZnO, though changes over 0.2 eV within a host all had the right sign. Ten widths in GaN were within 11% on average, but their order was unreliable.", "cross_sections": "Missed badly. 30 of 44 got a value. The 16 that release under three times their relaxation energy were off by a median factor of 10, and by up to 10⁵. The other 14 were off by a median factor of about 6,000, and by up to 10¹⁰ or more, nearly all too low, as were all 7 at attractive centres.", "barriers": "Missed. The cross-sections' own had a value for only 11, which missed by 0.02 eV on average, or as much as their size. Of the 16 classical barriers on the curves, 8 were under 0.1 eV, and the rest were 0.12 to 2.3 eV. So a high barrier or a small cross-section here doesn't show that the real capture is slow."}, "known_error": "A random sample, of 69 levels of 25 defects, was repeated in HSE06 in a cell about twice as large, at one k-point. In gaps over 2 eV the levels moved by 0.3% of the gap on average, the relaxation energies by 1.5% of their mean and the barriers by 5% of theirs. In narrower gaps those were 1.3%, 7% and 27%, the last mostly in a few cases. Cross-sections typically moved under twofold, but at worst by over 10⁵ (in Ge). By the later, fuller set of those repeats, about one in nine distances between the minima, and one in seven Huang–Rhys factors, moved by 10% or more. Searching 26 crossings in all coordinates changed their barriers by about 20% of their mean, and lowered 5 by over 0.1 eV. In a small cell, VASP's HSE06 repeated 172 sums of the two relaxation energies to 0.3% of their mean in the wider gaps, and to 0.5% in the narrower. In one more it ended in another electronic state, and was 55% higher. A barrier that rests on an extended curve is rough. Searching 61 defects again, with three times the random moves, found a lower state at 7 of their 183 stable charges (4%).", "definitions": "Q is the mass-weighted distance along the straight line from the higher charge's minimum (x = 0) to the lower's (x = 1). A charge's relaxation energy is its energy at the other's structure above its own minimum. Its phonon energy is from the cell's curvature along Q about that minimum, and its Huang–Rhys factor counts the phonons in its relaxation. A barrier on the curves is the least classical energy at which the two states meet, with the carrier at its band's edge. Tunnelling or a crossing off the line can make a real activation energy far lower, and a repulsive centre's field adds to it. Marcus's is (released − λ)²/4λ, for the mean relaxation energy λ, where the two are within twofold. A capture is inverted if it releases more than the final charge's relaxation energy. Light's energies are vertical ones, between the level and that band's edge. They're given where they lie in the gap and both charges keep the carrier on the defect, and don't show that it glows. A width is at half height, for a Gaussian. It takes one vibration along the line for all those in the cell, and so is narrower than they would give wherever soft and stiff ones both take part. A cross-section is for direct capture by many phonons alone, into one final structure, and is the coefficient over √(3kT/m), with the density-of-states mass. It leaves out capture through excited or hydrogen-like states, other vibrations, Auger capture and light, so a real one can be far larger. The carrier is taken to be in its band, though many oxides trap holes by themselves. A host's atom between the sites, with an empty site beside it, has sometimes just swung aside by about 1 Å, with its bonds whole. A small v is a vacancy.", "notes_with_values_in_HSE06_unless_they_name_another_method": ["Some of these results are doubtful; see the notes after them."], "band_gap_eV": {"HSE06": 0.79, "DD-r²SCAN": 0.7, "HISS": 1.06, "r²SCAN": 0.45}, "level_above_valence_band_eV": {"HSE06": -0.09, "DD-r²SCAN": -0.12, "HISS": -0.02}, "distance_between_the_minima_u½Å": {"HSE06": 2.06, "DD-r²SCAN": 1.55, "HISS": 2.55}, "longest_move_of_an_atom_Å": {"HSE06": 0.14, "DD-r²SCAN": 0.09, "HISS": 0.19}, "states": [{"charge": 1, "net_spin_μB": 0, "structure_in_HSE06": "One H lies between the sites, with 1 Ge at 1.59 Å. One Sn lies on a 4-fold site of Ge, with 4 Ge at 2.59 to 3.00 Å. Those two atoms are 4.59 Å apart.", "relaxation_energy_eV": {"HSE06": 0.06, "DD-r²SCAN": 0.04, "HISS": 0.09}, "phonon_energy_meV": {"HSE06": 11, "DD-r²SCAN": 12, "HISS": 11}, "Huang_Rhys_factor": {"HSE06": 5.3, "DD-r²SCAN": 3.1, "HISS": 8.3}}, {"charge": 0, "net_spin_μB": 1, "structure_in_HSE06": "One H lies between the sites, with 1 Ge at 1.62 Å. One Sn lies on a 4-fold site of Ge, with 4 Ge at 2.60 to 2.90 Å. Those two atoms are 4.52 Å apart.", "relaxation_energy_eV": {"HSE06": 0.08, "DD-r²SCAN": 0.05, "HISS": 0.13}, "phonon_energy_meV": {"HSE06": 13, "DD-r²SCAN": 13, "HISS": 13}, "Huang_Rhys_factor": {"HSE06": 6.3, "DD-r²SCAN": 3.9, "HISS": 9.8}}], "electron_capture": {"reaction": "Sn_Ge–H_i(+1) + e⁻ → Sn_Ge–H_i(0)", "centre": "attractive", "energy_released_eV": {"HSE06": 0.89, "DD-r²SCAN": 0.83, "HISS": 1.08}, "barrier_rests_on_an_extended_curve_in": "HSE06, DD-r²SCAN and HISS", "barrier_on_the_curves_eV": {"HSE06": "1.4 to 2.3, by where the extension begins", "DD-r²SCAN": 1.99, "HISS": 1.7}, "Marcus's_barrier_eV": {"HSE06": 2.44, "DD-r²SCAN": "over 2.5", "HISS": 2.14}, "emitted_light_eV": {"HISS": 0.95}, "its_width_at_0_K_eV": {"HISS": 0.1}, "doubts_on_the_cross_section": "An attractive centre often captures much faster through its hydrogen-like states.", "direct_multiphonon_cross_section_at_300_K_cm²": {"DD-r²SCAN": "under 1e-24", "HISS": "under 1e-24"}, "in_HSE06": {"coupling_eV_per_u½Å": 0.003, "coupling_taken_at": "Sn_Ge–H_i(0)", "Sommerfeld_factor_at_300_K": 3.8}}, "hole_capture": {"reaction": "Sn_Ge–H_i(0) + h⁺ → Sn_Ge–H_i(+1)", "centre": "neutral", "energy_released_eV": {"HSE06": -0.09, "DD-r²SCAN": -0.12, "HISS": -0.02}, "barrier_on_the_curves_eV": {"HSE06": 0.09, "DD-r²SCAN": 0.14, "HISS": 0.04}, "Marcus's_barrier_eV": {"HSE06": 0.1, "DD-r²SCAN": 0.16, "HISS": 0.04}, "absorbed_light_that_frees_the_carrier_eV": {"HISS": 0.11}, "direct_multiphonon_cross_section_at_300_K_cm²": {"HSE06": 7.9e-16, "DD-r²SCAN": 2.2e-16, "HISS": 2.7e-15}, "its_range_among_the_hybrids_in_decades": 1.1, "in_HSE06": {"coupling_eV_per_u½Å": 0.021, "coupling_taken_at": "Sn_Ge–H_i(0)", "Sommerfeld_factor_at_300_K": 1.0, "coefficient_at_300_K_cm³_per_s": 1.5e-08, "cross_section_cm²": {"150 K": 4.2e-17, "450 K": 1.8e-15}, "its_activation_energy_near_300_K_eV": 0.07}}, "agreement_between_methods": {"the_level_lies": {"outside the gap": "HSE06, DD-r²SCAN and HISS"}, "the_lower_barrier_on_the_curves_is": {"the hole's": "DD-r²SCAN and HISS"}, "the_electron's_capture_is": {"inverted": "HSE06, DD-r²SCAN and HISS"}, "the_hole's_capture_is": {"not inverted": "HSE06, DD-r²SCAN and HISS"}, "range_of_λ_among_the_hybrids_as_percent_of_its_mean": 89}, "atoms_in_HSE06": {"orbital_that_takes_the_carrier": "By Löwdin's projections at x = 0.5 and one k-point, which can make like atoms differ, it has 25% on Sn1 (mostly p) and 6% on H1 (mostly s), and 18% on the half of the atoms that is furthest from the defect.", "bonds_and_near_distances_that_change_most_Å_from_+1_to_0": ["Ge1–Sn1 3.003 → 2.898", "Ge1–H1 1.589 → 1.624", "Ge14–Ge4 2.475 → 2.451", "Ge13–Ge2 2.475 → 2.451", "Ge15–Ge3 2.474 → 2.451", "Ge9–Ge1 2.460 → 2.443"], "columns": "atom | place at x = 0, in Å from the defect's middle | move to x = 1, in Å | moments at x = 0 and 1, in μB", "nearest_atoms": ["Sn1 | 1.33 1.33 -1.33 | -0.08 -0.08 0.08 | 0.00 0.27", "H1 | -1.33 -1.33 1.33 | -0.04 -0.04 0.04 | 0.00 0.07", "Ge1 | -0.41 -0.41 0.41 | -0.02 -0.02 0.02 | 0.00 0.06", "Ge2 | 2.80 -0.21 -2.80 | -0.01 0.06 0.01 | 0.00 0.04", "Ge3 | -0.21 2.80 -2.80 | 0.05 -0.01 0.01 | 0.00 0.04", "Ge4 | 2.80 2.80 0.21 | -0.01 -0.01 -0.06 | 0.00 0.04", "Ge5 | -2.92 -2.92 0.02 | 0.00 0.00 0.01 | 0.00 0.02", "Ge6 | -2.92 -0.02 2.92 | 0.00 -0.01 0.00 | 0.00 0.02", "Ge7 | -0.02 -2.92 2.92 | -0.01 0.00 0.00 | 0.00 0.02", "Ge8 | -1.54 -1.54 -1.46 | -0.01 -0.01 0.03 | 0.00 0.03", "Ge9 | 1.46 -1.54 1.54 | -0.03 -0.01 0.01 | 0.00 0.03", "Ge10 | -1.54 1.46 1.54 | -0.01 -0.03 0.01 | 0.00 0.03", "Ge11 | -4.29 -1.47 1.47 | -0.01 -0.01 0.01 | 0.00 0.01", "Ge12 | -1.47 -1.47 4.29 | -0.01 -0.01 0.01 | 0.00 0.01", "Ge13 | 4.16 1.34 -4.17 | 0.01 -0.01 -0.01 | 0.00 0.03", "Ge14 | 4.16 4.17 -1.34 | 0.01 0.01 0.01 | 0.00 0.03", "Ge15 | 1.34 4.17 -4.17 | -0.01 0.01 -0.01 | 0.00 0.03"]}, "curves_in_HSE06": {"columns": "x | Q in u½Å | the cell's energy in eV above its own minimum, of Sn_Ge–H_i(+1) | of Sn_Ge–H_i(0). Brackets mark a point that the curve leaves out, as one charge's electrons are changing their state there or before it, and a dash one that wasn't obtained.", "points": ["-5.80 | -11.92 | 2.611 | –", "-4.39 | -9.03 | 1.420 | (2.071)", "-3.02 | -6.20 | 0.629 | (1.226)", "-1.55 | -3.18 | 0.153 | 0.510", "0.00 | 0.00 | 0.000 | 0.080", "0.25 | 0.51 | 0.004 | 0.045", "0.50 | 1.03 | 0.014 | 0.020", "0.75 | 1.54 | 0.032 | 0.005", "1.00 | 2.06 | 0.057 | 0.000", "2.31 | 4.75 | (0.244) | 0.144", "3.66 | 7.53 | (0.680) | 0.579", "5.16 | 10.60 | (1.563) | 1.468", "6.39 | 13.13 | – | 2.652"]}, "repeats": {"HSE06_in_64_sites_at_one_k_point": {"note": "An atom ended 1.8 Å from its start. A relaxation energy is a rough one, from an extended curve.", "level_above_valence_band_eV": 0.63, "distance_u½Å": 7.04, "relaxation_energies_eV": [1.11, 0.46], "barriers_eV": {"hole": 0.37}}}, "host_crystal": {"primitive_cell_Å": ["0.0000 2.8289 -2.8289", "-2.8285 -2.8288 0.0000", "0.0000 2.8289 2.8289"], "supercell_matrix": [[3, 6, 3], [3, 0, 3], [3, 0, -3]], "nearest_image_Å": 17, "means_over_directions_in_HSE06": {"optical_permittivity": 15.36, "static_permittivity": 15.4}, "masses_of_one_band_and_valley_in_HSE06": {"electron": {"density_of_states": 0.21, "harmonic_mean": 0.12}, "hole": {"density_of_states": 0.39, "harmonic_mean": 0.077}}}, "notes_on_the_results": {"notes_with_values_in_HSE06_unless_they_name_another_method": ["This Sn_Ge–H_i(+1) lies 0.63 eV above the lowest that was found at that charge, and so is metastable. The level between the two charges' lowest states is at 0.54 eV from the valence band's edge.", "Sn_Ge–H_i(0) is never the lowest charge (a negative U), by at least 0.15 eV: +1 and -1 are equal at 0.38 eV from the valence band's edge.", "In the search for starts this pair at +1 lay above its separated parts at every Fermi level, so there it isn't bound, and would last only while they can't move.", "In HSE06, DD-r²SCAN and HISS the level lies outside the gap, so one of the two charges would give up its carrier to a band.", "In HSE06 the range of the electron's barrier includes an extension from a point at which two orbitals seem to mix, which tends to be too high.", "In DD-r²SCAN the curves leave out one or more points at or between the minima, from where the energy or slope breaks from their trend, so barriers beyond that are less sure.", "In r²SCAN a carrier spread over the cell on relaxing, so there are no values."]}, "run_times": ["HSE06 relaxation and search for lower electronic states in our DFT code, 4 runs (217 atoms): 46 to 78 s each on one H200.", "HSE06 in our DFT code: both charges' relaxations, the points of both curves, and the searches for lower electronic states, 2 runs (65 to 217 atoms): 163 to 546 s each on one H200.", "HSE06 relaxation of the perfect supercell, and band edges in the primitive cell, in our DFT code, 2 runs (64 to 216 atoms): 15 to 23 s each on one H200.", "HSE06 electron–phonon couplings with the band edges in our DFT code (217 atoms): 452 s on one H200.", "DD-r²SCAN in our DFT code: both charges' relaxations, the points of both curves, and the searches for lower electronic states (217 atoms): 811 s on one H200.", "DD-r²SCAN relaxation of the perfect supercell, and band edges in the primitive cell, in our DFT code (216 atoms): 24 s on one H200.", "HISS in our DFT code: both charges' relaxations, the points of both curves, and the searches for lower electronic states (217 atoms): 572 s on one H200.", "HISS relaxation of the perfect supercell, and band edges in the primitive cell, in our DFT code (216 atoms): 38 s on one H200.", "r²SCAN in our DFT code: both charges' relaxations, the points of both curves, and the searches for lower electronic states (217 atoms): 2,452 s on 32 vCPUs (AMD EPYC).", "r²SCAN relaxation of the perfect supercell, and band edges in the primitive cell, in our DFT code (216 atoms): 76 s on 32 vCPUs (AMD EPYC)."]}